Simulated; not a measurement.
{"formula": "C18H17N3S2", "space_group": "P2_1", "property": "relaxed structure and formation energy", "method": {"name": "r²SCAN+rVV10", "program": "dft", "known_error": "On molecular and organic crystals with hydrogen in our tests, none with a Hubbard U, it put 14 formation energies 0.1 eV per atom below their measured enthalpies, and made volumes 5% too small, on average. Its competing phases and elements may have used any of our builds. Put on one zero, their energies agreed within 0.13 meV per atom in nine of ten, but about one magnetic run in fifty ended in another state."}, "notes": ["The hull is built from a list of measured and predicted phases of these elements, in the same method. Most of those were relaxed by a learned potential and then loosely by DFT, which in a few left the potential's cell as it was.", "The formation energy leaves out zero-point energy, which matters with so much hydrogen, and in our tests those of compounds rich in N–H bonds lay 0.06 to 0.19 eV per atom below their measured enthalpies.", "The cohesive energy is relative to free atoms, and not to free molecules.", "An organic compound can lie far above the hull and still keep, since its bonds change only over high barriers.", "The groups are judged by their atoms' distances, and leave out bonds to metals.", "A label such as C1 counts that element's sites, in the structure's order.", "The formation energy is relative to graphite, H₂ molecules, N₂ molecules and orthorhombic S₈.", "Our list of phases has no other structure of this formula, so none was compared.", "In a crystal of molecules, the gap in r²SCAN+rVV10 was typically 35 to 45% narrower than by G₀W₀ in our tests."], "structure": {"cell": {"a": 10.568, "b": 6.028, "c": 13.355, "beta": 112.44}, "sites": [["C", "2a", 0.0168, 0, 0.1242], ["C", "2a", 0.0299, 0.6248, 0.1892], ["C", "2a", 0.0888, 0.8332, 0.1952], ["C", "2a", 0.1054, 0.0346, 0.5558], ["C", "2a", 0.1004, 0.0837, 0.8882], ["C", "2a", 0.1128, 0.4581, 0.9532], ["C", "2a", 0.1334, 0.0321, 0.4612], ["C", "2a", 0.156, 0.2016, 0.6324], ["C", "2a", 0.1729, 0.2496, 0.96], ["C", "2a", 0.2133, 0.1948, 0.4406], ["C", "2a", 0.2323, 0.3677, 0.6098], ["C", "2a", 0.2633, 0.3673, 0.5156], ["C", "2a", 0.2696, 0.6261, 0.766], ["C", "2a", 0.3134, 0.2028, 0.0426], ["C", "2a", 0.3402, 0.5669, 0.52], ["C", "2a", 0.3493, 0.6772, 0.614], ["C", "2a", 0.392, 0.6511, 0.4439], ["C", "2a", 0.4184, 0.5367, 0.1957], ["H", "2a", 0.0434, 0.9034, 0.5691], ["H", "2a", 0.0622, 0.1626, 0.1281], ["H", "2a", 0.0861, 0.4947, 0.2444], ["H", "2a", 0.0929, 0.8981, 0.4038], ["H", "2a", 0.135, 0.2044, 0.7057], ["H", "2a", 0.1464, 0.9208, 0.8936], ["H", "2a", 0.1671, 0.5874, 0.0098], ["H", "2a", 0.1905, 0.8655, 0.2548], ["H", "2a", 0.1606, 0.6357, 0.7512], ["H", "2a", 0.2353, 0.1916, 0.3678], ["H", "2a", 0.3167, 0.7883, 0.7907], ["H", "2a", 0.3187, 0.5063, 0.8305], ["H", "2a", 0.3386, 0.0267, 0.046], ["H", "2a", 0.3923, 0.296, 0.026], ["H", "2a", 0.3931, 0.8371, 0.6433], ["H", "2a", 0.442, 0.8135, 0.46], ["H", "2a", 0.4801, 0.7855, 0.3072], ["N", "2a", 0.2866, 0.5589, 0.6678], ["N", "2a", 0.3802, 0.5385, 0.3581], ["N", "2a", 0.4316, 0.6356, 0.2896], ["S", "2a", 0.3332, 0.2796, 0.1788], ["S", "2a", 0.4827, 0.6515, 0.1121]], "relaxed_in": "r²SCAN+rVV10", "before_relaxation": {"source": "a measured one from the Crystallography Open Database", "space_group": "P2_1", "cell": {"a": 10.611, "b": 6.113, "c": 13.496, "beta": 111.93}, "sites": [["C", "2a", 0.0137, 0, 0.1227], ["C", "2a", 0.022, 0.631, 0.185], ["C", "2a", 0.0816, 0.8336, 0.1922], ["C", "2a", 0.1075, 0.0472, 0.5548], ["C", "2a", 0.1073, 0.0941, 0.8919], ["C", "2a", 0.1145, 0.4614, 0.9536], ["C", "2a", 0.1347, 0.0453, 0.461], ["C", "2a", 0.1584, 0.2104, 0.6303], ["C", "2a", 0.1765, 0.2599, 0.9621], ["C", "2a", 0.2133, 0.2058, 0.4399], ["C", "2a", 0.2337, 0.3746, 0.6079], ["C", "2a", 0.2637, 0.3752, 0.5137], ["C", "2a", 0.2743, 0.6281, 0.7645], ["C", "2a", 0.3161, 0.2164, 0.0447], ["C", "2a", 0.3409, 0.5724, 0.5184], ["C", "2a", 0.3524, 0.6772, 0.6122], ["C", "2a", 0.3932, 0.6543, 0.4425], ["C", "2a", 0.4177, 0.5476, 0.1953], ["H", "2a", 0.0531, 0.9346, 0.5668], ["H", "2a", 0.055, 0.1395, 0.1274], ["H", "2a", 0.0686, 0.5169, 0.2323], ["H", "2a", 0.0983, 0.9311, 0.4106], ["H", "2a", 0.1422, 0.21, 0.695], ["H", "2a", 0.1486, 0.9546, 0.8966], ["H", "2a", 0.1606, 0.5757, 0.001], ["H", "2a", 0.1693, 0.8595, 0.2448], ["H", "2a", 0.1774, 0.6362, 0.7524], ["H", "2a", 0.2326, 0.2008, 0.3767], ["H", "2a", 0.3162, 0.7718, 0.7867], ["H", "2a", 0.3186, 0.5206, 0.8206], ["H", "2a", 0.3366, 0.0584, 0.0445], ["H", "2a", 0.384, 0.2976, 0.0251], ["H", "2a", 0.3981, 0.8123, 0.6357], ["H", "2a", 0.4392, 0.7909, 0.4551], ["H", "2a", 0.48, 0.7627, 0.296], ["N", "2a", 0.2902, 0.5619, 0.6659], ["N", "2a", 0.3791, 0.5459, 0.3569], ["N", "2a", 0.4323, 0.6434, 0.2886], ["S", "2a", 0.3319, 0.2957, 0.1782], ["S", "2a", 0.4812, 0.6617, 0.1127]]}}, "values": {"formation_energy_eV_per_atom": 0.009, "energy_above_hull_meV_per_atom": 206, "cohesive_energy_eV_per_atom": 4.97, "band_gap_eV": 2.51, "gap_is_direct": false, "least_direct_gap_eV": 2.53, "density_g_per_cm3": 1.43, "volume_Å3_per_atom": 9.83, "magnetic_order": "none", "covalent_groups_of_non_metals_per_formula_unit": {"C18H17N3S2": 1}, "dimensions_of_bonding": 0, "is_polar": true, "nearest_neighbours_Å": {"H–N": 1.02, "C–H": 1.08, "C–N": 1.3, "C–C": 1.39, "C–S": 1.66}, "neighbours": {"C1, C2, C3, C4, C5, C6, C7, C8 and C10": "1 H at 1.08 to 1.09 Å and 2 C at 1.39 to 1.40 Å (C–C–C 117 to 122°)", "C9, C12 and C15": "3 C at 1.39 to 1.50 Å", "C11": "1 N at 1.39 Å and 2 C at 1.39 and 1.42 Å", "C13": "3 H at 1.09 Å and 1 N at 1.45 Å", "C14": "2 H at 1.09 and 1.10 Å (108° apart), 1 C at 1.50 Å and 1 S at 1.81 Å (C–C–S 113°)", "C16 and C17": "1 H at 1.08 to 1.09 Å, 1 N at 1.30 to 1.35 Å and 1 C at 1.39 to 1.42 Å (N–C–C 110 to 121°)", "C18": "1 N at 1.35 Å and 2 S at 1.66 and 1.76 Å", "H1, H2, H3, H4, H5, H6, H7, H8, H9, H10, H11, H12, H13, H14, H15 and H16": "1 C at 1.08 to 1.10 Å", "H17": "1 N at 1.02 Å, facing 1 N at 2.88 Å (N–H···N 150°, beyond van der Waals contact)", "N1": "3 C (1 at 1.35, 1 at 1.39 and 1 at 1.45 Å)", "N2": "1 C at 1.30 Å and 1 N at 1.36 Å (C–N–N 116°)", "N3": "1 H at 1.02 Å, 1 C at 1.35 Å and 1 N at 1.36 Å (C–N–N 121°)", "S1": "2 C at 1.76 and 1.81 Å (102° apart)", "S2": "1 C at 1.66 Å"}, "lowest_mixture_of_other_formulas": [{"formula": "C", "share_of_atoms": 0.419}, {"formula": "(NH4)2S", "space_group": "Fm-3m", "share_of_atoms": 0.378, "formation_energy_eV_per_atom": -0.377, "structure_is_from": "OQMD"}, {"formula": "CH4", "space_group": "I-43m", "share_of_atoms": 0.156, "formation_energy_eV_per_atom": -0.258, "structure_is_from": "the Materials Project"}, {"formula": "(NH4)2S5", "space_group": "P2_1/c", "share_of_atoms": 0.047, "formation_energy_eV_per_atom": -0.3, "structure_is_from": "the Materials Project"}], "energy_above_that_mixture_meV_per_atom": 206}, "measured": ["Measured at 100 K: a = 10.611 Å, b = 6.113 Å, c = 13.496 Å and β = 111.93° (Khaledi et al., Acta Crystallographica E, 2008; COD 2220377). The relaxed volume is 3.2% smaller. In the measured cell, the relaxed fractional coordinates put every atom but H within 0.09 Å of its measured place, and every H within 0.24 Å. A measured place of H is often rough, above all where it was found with X-rays, which hardly see H and put it too near the atom that it is bonded to."], "notes_on_the_results": {"notes": ["DFT reaches this structure both by itself and after a learned potential has taken the relaxation's first steps. No distortion of lower symmetry was looked for, except any that an order of spins or orbitals brings, so the crystal may be unstable against one.", "The strongest bonds, judged by their lengths, form separate C₁₈H₁₇N₃S₂ groups, and the shortest contact between those is H–H at 2.41 Å. Between atoms other than H it is C–C at 3.22 Å.", "No moments survive from a start with parallel spins.", "The band gap is indirect, from Γ to the zone-boundary point k = (0.5, 0, −0.5). The least direct gap lies at the zone-boundary point k = (0, 0, 0.5). Here k is in the reciprocal axes of the conventional cell."]}, "run_times": {"relaxation_and_ground_state": ["The learned potential PET-MAD, first guess at the structure, which DFT may not use (80 atoms): 35 s on 4 vCPUs (Intel Xeon).", "r²SCAN+rVV10 single point, 2 runs (80 atoms, 12 k-points, spin-polarised): 15 to 24 s each on 16 vCPUs (AMD EPYC).", "r²SCAN+rVV10 relaxation, 4 runs (80 atoms): from 35 s (12 k-points, 11 steps) to 66 s (12 k-points, 14 steps) on 16 vCPUs (AMD EPYC), summing to 2.9 min.", "r²SCAN+rVV10 single point with band energies, 3 runs (80 atoms, 12 k-points): from 19 s (bands at 10 k-points) to 89 s (bands at 48 k-points) on 16 vCPUs, summing to 2.4 min.", "Together these used 97 vCPU-minutes."]}}